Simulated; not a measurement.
{"formula": "Mg2Pd2InGa", "space_group": "Pmc2_1", "property": "optical response and colour of a metal", "method": {"name": "r²SCAN", "program": "dft", "known_error": "In our tests on 21 metals, its reflectance near 633 nm missed the measured one by 4 percentage points in the median, but by 19 to 28 in copper, TiN and AuAl₂, and in an earlier test by 38 in VN."}, "notes": ["The spectrum is that of independent particles, without local fields or spin–orbit coupling. The free electrons' damping isn't calculated, but taken as 0.1 eV. The transitions between bands are smeared by 0.1 eV, and their lifetimes, which would smooth peaks and dips, are left out.", "A reflectance is a flat surface's at normal incidence, and the colour is that of its mirror reflection in daylight. They and ε are means over polarisations. The film is free-standing and has that mean ε, and the sunlight is AM1.5G. The sphere is far smaller than the wavelength, and a value for a range is a mean over photon energy.", "The lowest plasmon is taken as the first energy at which ε₁ rises through zero with an ε₂ under 2, or under 5 if that zero is sharp. The strongest peak of energy loss can lie far higher. Over 8 eV ε₁ often grazes zero, so the plasmon can be many eV wide, and another zero could have counted. Its energy hasn't been tested against measurement."], "structure": {"cell": {"a": 4.226, "b": 8.415, "c": 5.965}, "sites": [["Mg", "2a", 0, 0.2107, 0], ["Mg", "2b", 0.5, 0.0684, 0.2998], ["Pd", "2a", 0, 0.1011, 0.5862], ["Pd", "2b", 0.5, 0.42, 0.0822], ["In", "2a", 0, 0.406, 0.4026], ["Ga", "2b", 0.5, 0.2755, 0.7025]], "relaxed_in": "r²SCAN", "starting_structure": "a calculated one from the Alexandria database"}, "values": {"unscreened_plasma_energy_of_free_electrons_eV": 5.36, "least_unscreened_plasma_energy_over_polarisations_eV": 4.43, "polarisation_of_plasmon_and_onset": "along a", "lowest_plasmon_eV": 11.93, "interband_onset_eV": null, "reflectance_percent": {"450 nm": 57, "550 nm": 60, "633 nm": 65, "650 nm": 66}, "permittivity_at_633_nm": {"ε1": -9.3, "ε2": 16}, "interband_ε2": {"0.5 eV": 109, "0.75 eV": 65, "1 eV": 32, "1.25 eV": 22, "1.5 eV": 19, "2 eV": 15, "3 eV": 11, "5 eV": 5.1}, "plasmonic_quality_−ε1/ε2_at_633_nm": 0.58, "colour_CIELAB": {"L*": 82, "a*": 2, "b*": 3, "C*": 3}, "sunlight_absorbed_by_an_opaque_piece_percent": 30, "daylight_through_a_10_nm_film_percent": 27, "width_of_hyperbolic_range_eV": 0.0, "absorption_of_a_small_sphere_in_water_um2_per_um3": {"400 to 700 nm": 19, "700 to 1350 nm": 3.9}, "mean_interband_ε2_from_800_to_2500_nm": 43}, "ground_state": {"method": "r²SCAN", "program": "dft", "energy_above_hull_meV_per_atom": 51, "magnetic_order": "none"}, "notes_on_the_results": {"notes": ["The free electrons' plasma energy is 5.36 eV (6.5 along a, 4.9 along b and 4.4 along c). The plasmon is given for light polarised along a, where the crystal conducts best. With the transitions between bands, the lowest plasmon lies at 11.93 eV, where that polarisation's ε₁ rises through zero and ε₂, with the free electrons' part, is 1.2.", "For light polarised along a, the ε₂ of the transitions between bands is already over 1 at 0.3 eV, the lowest energy that is looked at, so no onset is given. A clear window, in which it stays under 1 just above the plasmon, is looked for only where the plasmon lies under 5 eV.", "At 633 nm, depending on the polarisation, it reflects 69% along a, 62% along b and 64% along c, a contrast of 6 points by the unrounded values.", "The absorption of a small sphere of it in water has no strong, clear peak between 0.5 and 5 eV, but rises to 103 μm² per μm³ by 5 eV. The sphere's plasmon needs ε₁ near −3.5 and a small ε₂."]}, "run_times": {"this_property": ["r²SCAN single point with independent-particle optics (12 atoms, 280 k-points, 140-point k-mesh for the optics, 167 bands, k·p interpolation between the k-points): 3.4 min on 4 vCPUs (AMD EPYC)."]}}